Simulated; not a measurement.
{"series": "on several surfaces: SiH₃(NiPr₂) binds at X–H and loses H as H₂", "what_changes": "the surface", "about": "These values are gathered from the members' own records, and the series may have further members that aren't given here. A pair of members is compared in the methods that have both. The methods disagree on it if two put it in opposite orders, each by more than any stated margin, and it's otherwise too close to tell if one is within that margin. Signs are counted likewise. A percentage is null where the mean size is within the margin. Agreement between methods doesn't show that they're right.", "quantities": [{"quantity": "the barrier from the lowest earlier minimum on the surface to the saddle, in eV", "methods_and_checks": ["Plane-wave PAW DFT on slabs in VASP 6.6.1, with no zero-point terms. A learned potential proposed the structures, r²SCAN+rVV10 converged them, and any other method is a single point on those. This sort of step missed our check against measurements. Against 4 measured apparent activation energies, of silanes with silica's OH and of water with Al–CH₃, with zero-point terms added, r²SCAN+rVV10 was off by 0.27 eV on average (31% of their mean size), and too low in 2. On the same structures the error was 0.26 eV (30%) in HSE06-D3(BJ), 0.28 eV (33%) in rev-vdW-DF2, 0.48 eV (56%) in RPBE. Of 5 differences over 0.3 eV between those cases, r²SCAN+rVV10 had the right sign in 3, and was off by 0.45 eV (55%) on average. One reference was measured in supercritical CO₂, and one is our slope through two measured rates. No barrier of a metal precursor, or on a nitride, was checked. As a rough test of energies, one molecule's ligand exchanges in r²SCAN+rVV10 released this share of a whole cycle's measured heat, which includes the film's condensation: 72% for Al₂O₃. These checks, and any counts of repeated searches, are from calculations in our DFT code, another code. On our DFT code's structures for 81 cases, VASP's barriers and energies differed from that code's by a mean 0.016 eV in r²SCAN+rVV10 (1.4% of their mean size), by 0.009 eV or less in HSE06-D3(BJ) and RPBE (under 1%), and by 0.031 eV in rev-vdW-DF2 (3%). In the 38 quickest of 64 cases that were repeated whole, r²SCAN+rVV10's values differed by a median 0.013 eV (1%). But three of those searches ended with another path or site, and had values up to fourfold, or 1.5 eV, apart. RPBE has no dispersion term, so can put a state that dispersion binds, as it does a large adsorbed molecule, far too high. The methods' agreement is therefore also counted without it. A value “on a cluster” is a hybrid's on the slab, corrected to the named method on a cluster that is cut from it, and so isn't independent of that hybrid's."], "members": [{"member": "amorphous SiO₂ with 4.1 OH per nm²", "note": "Its own record lists a doubt. It lies at whichever site of one amorphous patch its own search chose, so a difference from another member can be that of their sites.", "r²SCAN+rVV10": 1.65, "CCSD(T) on a cluster": 1.81, "HSE06-D3(BJ)": 1.65, "rev-vdW-DF2": 1.53, "RPBE": 1.42, "ωB97M-V on a cluster": 1.74}, {"member": "α-cristobalite SiO₂(101) with 4.9 single silanols per nm²", "r²SCAN+rVV10": 1.56, "CCSD(T) on a cluster": 1.77, "HSE06-D3(BJ)": 1.63, "rev-vdW-DF2": 1.52, "RPBE": 1.62, "ωB97M-V on a cluster": 1.74}, {"member": "β-Si₃N₄(0001) with 6.0 NH₂ and 6.0 NH per nm²", "note": "Its own record lists a doubt.", "r²SCAN+rVV10": 1.45, "CCSD(T) on a cluster": 1.61, "HSE06-D3(BJ)": 1.42, "rev-vdW-DF2": 1.42, "RPBE": 1.65, "ωB97M-V on a cluster": 1.59}], "agreement": {"margin": 0.03, "all methods but CCSD(T) on a cluster and RPBE and ωB97M-V on a cluster": {"on_each_member's_sign": {"agree": 3, "disagree": 0}, "on_each_pair's_order": {"agree": 2, "disagree": 0, "too_close_to_tell": 1}}, "all methods": {"on_each_member's_sign": {"agree": 3, "disagree": 0}, "on_each_pair's_order": {"agree": 0, "disagree": 2, "too_close_to_tell": 1}}, "HSE06-D3(BJ) against r²SCAN+rVV10": {"on_each_member's_sign": {"agree": 3, "disagree": 0}, "on_each_pair's_order": {"agree": 2, "disagree": 0, "too_close_to_tell": 1}, "mean_difference": 0.0133, "mean_absolute_difference_as_percent_of_the_mean_size": 2.1, "mean_absolute_difference_in_changes_between_members_as_percent_of_their_mean_size": 50.0}, "rev-vdW-DF2 against r²SCAN+rVV10": {"on_each_member's_sign": {"agree": 3, "disagree": 0}, "on_each_pair's_order": {"agree": 2, "disagree": 0, "too_close_to_tell": 1}, "mean_difference": -0.0633, "mean_absolute_difference_as_percent_of_the_mean_size": 4.1, "mean_absolute_difference_in_changes_between_members_as_percent_of_their_mean_size": 45.0}, "CCSD(T) on a cluster against r²SCAN+rVV10": {"on_each_member's_sign": {"agree": 3, "disagree": 0}, "on_each_pair's_order": {"agree": 3, "disagree": 0}, "mean_difference": 0.177, "mean_absolute_difference_as_percent_of_the_mean_size": 11.4, "mean_absolute_difference_in_changes_between_members_as_percent_of_their_mean_size": 25.0}, "RPBE against r²SCAN+rVV10": {"on_each_member's_sign": {"agree": 3, "disagree": 0}, "on_each_pair's_order": {"agree": 0, "disagree": 2, "too_close_to_tell": 1}, "mean_difference": 0.01, "mean_absolute_difference_as_percent_of_the_mean_size": 10.5, "mean_absolute_difference_in_changes_between_members_as_percent_of_their_mean_size": 215.0}, "ωB97M-V on a cluster against r²SCAN+rVV10": {"on_each_member's_sign": {"agree": 3, "disagree": 0}, "on_each_pair's_order": {"agree": 2, "disagree": 0, "too_close_to_tell": 1}, "mean_difference": 0.137, "mean_absolute_difference_as_percent_of_the_mean_size": 8.8, "mean_absolute_difference_in_changes_between_members_as_percent_of_their_mean_size": 45.0}}}, {"quantity": "the largest rise on the whole way from the reactants to the products, any desorption included, in eV", "methods_and_checks": ["Plane-wave PAW DFT on slabs in VASP 6.6.1, with no zero-point terms. A learned potential proposed the structures, r²SCAN+rVV10 converged them, and any other method is a single point on those. This sort of step missed our check against measurements. Against 4 measured apparent activation energies, of silanes with silica's OH and of water with Al–CH₃, with zero-point terms added, r²SCAN+rVV10 was off by 0.27 eV on average (31% of their mean size), and too low in 2. On the same structures the error was 0.26 eV (30%) in HSE06-D3(BJ), 0.28 eV (33%) in rev-vdW-DF2, 0.48 eV (56%) in RPBE. Of 5 differences over 0.3 eV between those cases, r²SCAN+rVV10 had the right sign in 3, and was off by 0.45 eV (55%) on average. One reference was measured in supercritical CO₂, and one is our slope through two measured rates. No barrier of a metal precursor, or on a nitride, was checked. As a rough test of energies, one molecule's ligand exchanges in r²SCAN+rVV10 released this share of a whole cycle's measured heat, which includes the film's condensation: 72% for Al₂O₃. These checks, and any counts of repeated searches, are from calculations in our DFT code, another code. On our DFT code's structures for 81 cases, VASP's barriers and energies differed from that code's by a mean 0.016 eV in r²SCAN+rVV10 (1.4% of their mean size), by 0.009 eV or less in HSE06-D3(BJ) and RPBE (under 1%), and by 0.031 eV in rev-vdW-DF2 (3%). In the 38 quickest of 64 cases that were repeated whole, r²SCAN+rVV10's values differed by a median 0.013 eV (1%). But three of those searches ended with another path or site, and had values up to fourfold, or 1.5 eV, apart. RPBE has no dispersion term, so can put a state that dispersion binds, as it does a large adsorbed molecule, far too high. The methods' agreement is therefore also counted without it. A value “on a cluster” is a hybrid's on the slab, corrected to the named method on a cluster that is cut from it, and so isn't independent of that hybrid's."], "members": [{"member": "amorphous SiO₂ with 4.1 OH per nm²", "note": "Its own record lists a doubt. It lies at whichever site of one amorphous patch its own search chose, so a difference from another member can be that of their sites.", "r²SCAN+rVV10": 1.65, "CCSD(T) on a cluster": 1.81, "HSE06-D3(BJ)": 1.65, "rev-vdW-DF2": 1.53, "RPBE": 1.71, "ωB97M-V on a cluster": 1.74}, {"member": "α-cristobalite SiO₂(101) with 4.9 single silanols per nm²", "r²SCAN+rVV10": 1.56, "CCSD(T) on a cluster": 1.77, "HSE06-D3(BJ)": 1.63, "rev-vdW-DF2": 1.52, "RPBE": 1.86, "ωB97M-V on a cluster": 1.74}, {"member": "β-Si₃N₄(0001) with 6.0 NH₂ and 6.0 NH per nm²", "note": "Its own record lists a doubt.", "r²SCAN+rVV10": 1.45, "CCSD(T) on a cluster": 1.61, "HSE06-D3(BJ)": 1.42, "rev-vdW-DF2": 1.42, "RPBE": 2.03, "ωB97M-V on a cluster": 1.59}], "agreement": {"margin": 0.03, "all methods but CCSD(T) on a cluster and RPBE and ωB97M-V on a cluster": {"on_each_member's_sign": {"agree": 3, "disagree": 0}, "on_each_pair's_order": {"agree": 2, "disagree": 0, "too_close_to_tell": 1}}, "all methods": {"on_each_member's_sign": {"agree": 3, "disagree": 0}, "on_each_pair's_order": {"agree": 0, "disagree": 3}}, "HSE06-D3(BJ) against r²SCAN+rVV10": {"on_each_member's_sign": {"agree": 3, "disagree": 0}, "on_each_pair's_order": {"agree": 2, "disagree": 0, "too_close_to_tell": 1}, "mean_difference": 0.0133, "mean_absolute_difference_as_percent_of_the_mean_size": 2.1, "mean_absolute_difference_in_changes_between_members_as_percent_of_their_mean_size": 50.0}, "rev-vdW-DF2 against r²SCAN+rVV10": {"on_each_member's_sign": {"agree": 3, "disagree": 0}, "on_each_pair's_order": {"agree": 2, "disagree": 0, "too_close_to_tell": 1}, "mean_difference": -0.0633, "mean_absolute_difference_as_percent_of_the_mean_size": 4.1, "mean_absolute_difference_in_changes_between_members_as_percent_of_their_mean_size": 45.0}, "CCSD(T) on a cluster against r²SCAN+rVV10": {"on_each_member's_sign": {"agree": 3, "disagree": 0}, "on_each_pair's_order": {"agree": 3, "disagree": 0}, "mean_difference": 0.177, "mean_absolute_difference_as_percent_of_the_mean_size": 11.4, "mean_absolute_difference_in_changes_between_members_as_percent_of_their_mean_size": 25.0}, "RPBE against r²SCAN+rVV10": {"on_each_member's_sign": {"agree": 3, "disagree": 0}, "on_each_pair's_order": {"agree": 0, "disagree": 3}, "mean_difference": 0.313, "mean_absolute_difference_as_percent_of_the_mean_size": 20.2, "mean_absolute_difference_in_changes_between_members_as_percent_of_their_mean_size": 260.0}, "ωB97M-V on a cluster against r²SCAN+rVV10": {"on_each_member's_sign": {"agree": 3, "disagree": 0}, "on_each_pair's_order": {"agree": 2, "disagree": 0, "too_close_to_tell": 1}, "mean_difference": 0.137, "mean_absolute_difference_as_percent_of_the_mean_size": 8.8, "mean_absolute_difference_in_changes_between_members_as_percent_of_their_mean_size": 45.0}}}, {"quantity": "the saddle's energy from the gas, in eV", "methods_and_checks": ["Plane-wave PAW DFT on slabs in VASP 6.6.1, with no zero-point terms. A learned potential proposed the structures, r²SCAN+rVV10 converged them, and any other method is a single point on those. This sort of step missed our check against measurements. Against 4 measured apparent activation energies, of silanes with silica's OH and of water with Al–CH₃, with zero-point terms added, r²SCAN+rVV10 was off by 0.27 eV on average (31% of their mean size), and too low in 2. On the same structures the error was 0.26 eV (30%) in HSE06-D3(BJ), 0.28 eV (33%) in rev-vdW-DF2, 0.48 eV (56%) in RPBE. Of 5 differences over 0.3 eV between those cases, r²SCAN+rVV10 had the right sign in 3, and was off by 0.45 eV (55%) on average. One reference was measured in supercritical CO₂, and one is our slope through two measured rates. No barrier of a metal precursor, or on a nitride, was checked. As a rough test of energies, one molecule's ligand exchanges in r²SCAN+rVV10 released this share of a whole cycle's measured heat, which includes the film's condensation: 72% for Al₂O₃. These checks, and any counts of repeated searches, are from calculations in our DFT code, another code. On our DFT code's structures for 81 cases, VASP's barriers and energies differed from that code's by a mean 0.016 eV in r²SCAN+rVV10 (1.4% of their mean size), by 0.009 eV or less in HSE06-D3(BJ) and RPBE (under 1%), and by 0.031 eV in rev-vdW-DF2 (3%). In the 38 quickest of 64 cases that were repeated whole, r²SCAN+rVV10's values differed by a median 0.013 eV (1%). But three of those searches ended with another path or site, and had values up to fourfold, or 1.5 eV, apart. RPBE has no dispersion term, so can put a state that dispersion binds, as it does a large adsorbed molecule, far too high. The methods' agreement is therefore also counted without it. A value “on a cluster” is a hybrid's on the slab, corrected to the named method on a cluster that is cut from it, and so isn't independent of that hybrid's."], "members": [{"member": "amorphous SiO₂ with 4.1 OH per nm²", "note": "Its own record lists a doubt. It lies at whichever site of one amorphous patch its own search chose, so a difference from another member can be that of their sites.", "r²SCAN+rVV10": 0.5, "CCSD(T) on a cluster": 0.62, "HSE06-D3(BJ)": 0.49, "rev-vdW-DF2": 0.4, "RPBE": 1.71, "ωB97M-V on a cluster": 0.56}, {"member": "α-cristobalite SiO₂(101) with 4.9 single silanols per nm²", "r²SCAN+rVV10": 0.69, "CCSD(T) on a cluster": 0.89, "HSE06-D3(BJ)": 0.76, "rev-vdW-DF2": 0.72, "RPBE": 1.86, "ωB97M-V on a cluster": 0.86}, {"member": "β-Si₃N₄(0001) with 6.0 NH₂ and 6.0 NH per nm²", "note": "Its own record lists a doubt.", "r²SCAN+rVV10": 0.89, "CCSD(T) on a cluster": 1.01, "HSE06-D3(BJ)": 0.8, "rev-vdW-DF2": 0.94, "RPBE": 2.03, "ωB97M-V on a cluster": 0.98}], "agreement": {"margin": 0.03, "all methods but CCSD(T) on a cluster and RPBE and ωB97M-V on a cluster": {"on_each_member's_sign": {"agree": 3, "disagree": 0}, "on_each_pair's_order": {"agree": 3, "disagree": 0}}, "all methods": {"on_each_member's_sign": {"agree": 3, "disagree": 0}, "on_each_pair's_order": {"agree": 3, "disagree": 0}}, "HSE06-D3(BJ) against r²SCAN+rVV10": {"on_each_member's_sign": {"agree": 3, "disagree": 0}, "on_each_pair's_order": {"agree": 3, "disagree": 0}, "mean_difference": -0.01, "mean_absolute_difference_as_percent_of_the_mean_size": 8.2, "mean_absolute_difference_in_changes_between_members_as_percent_of_their_mean_size": 41.0}, "rev-vdW-DF2 against r²SCAN+rVV10": {"on_each_member's_sign": {"agree": 3, "disagree": 0}, "on_each_pair's_order": {"agree": 3, "disagree": 0}, "mean_difference": -0.00667, "mean_absolute_difference_as_percent_of_the_mean_size": 8.7, "mean_absolute_difference_in_changes_between_members_as_percent_of_their_mean_size": 38.5}, "CCSD(T) on a cluster against r²SCAN+rVV10": {"on_each_member's_sign": {"agree": 3, "disagree": 0}, "on_each_pair's_order": {"agree": 3, "disagree": 0}, "mean_difference": 0.147, "mean_absolute_difference_as_percent_of_the_mean_size": 21.2, "mean_absolute_difference_in_changes_between_members_as_percent_of_their_mean_size": 20.5}, "RPBE against r²SCAN+rVV10": {"on_each_member's_sign": {"agree": 3, "disagree": 0}, "on_each_pair's_order": {"agree": 3, "disagree": 0}, "mean_difference": 1.17, "mean_absolute_difference_as_percent_of_the_mean_size": 169.2, "mean_absolute_difference_in_changes_between_members_as_percent_of_their_mean_size": 17.9}, "ωB97M-V on a cluster against r²SCAN+rVV10": {"on_each_member's_sign": {"agree": 3, "disagree": 0}, "on_each_pair's_order": {"agree": 3, "disagree": 0}, "mean_difference": 0.107, "mean_absolute_difference_as_percent_of_the_mean_size": 15.4, "mean_absolute_difference_in_changes_between_members_as_percent_of_their_mean_size": 28.2}}}, {"quantity": "the adsorption energy, in eV", "methods_and_checks": ["Plane-wave PAW DFT on slabs in VASP 6.6.1, with no zero-point terms. A learned potential proposed the structures, r²SCAN+rVV10 converged them, and any other method is a single point on those. This sort of step missed our check against measurements. Against 4 measured apparent activation energies, of silanes with silica's OH and of water with Al–CH₃, with zero-point terms added, r²SCAN+rVV10 was off by 0.27 eV on average (31% of their mean size), and too low in 2. On the same structures the error was 0.26 eV (30%) in HSE06-D3(BJ), 0.28 eV (33%) in rev-vdW-DF2, 0.48 eV (56%) in RPBE. Of 5 differences over 0.3 eV between those cases, r²SCAN+rVV10 had the right sign in 3, and was off by 0.45 eV (55%) on average. One reference was measured in supercritical CO₂, and one is our slope through two measured rates. No barrier of a metal precursor, or on a nitride, was checked. As a rough test of energies, one molecule's ligand exchanges in r²SCAN+rVV10 released this share of a whole cycle's measured heat, which includes the film's condensation: 72% for Al₂O₃. These checks, and any counts of repeated searches, are from calculations in our DFT code, another code. On our DFT code's structures for 81 cases, VASP's barriers and energies differed from that code's by a mean 0.016 eV in r²SCAN+rVV10 (1.4% of their mean size), by 0.009 eV or less in HSE06-D3(BJ) and RPBE (under 1%), and by 0.031 eV in rev-vdW-DF2 (3%). In the 38 quickest of 64 cases that were repeated whole, r²SCAN+rVV10's values differed by a median 0.013 eV (1%). But three of those searches ended with another path or site, and had values up to fourfold, or 1.5 eV, apart. RPBE has no dispersion term, so can put a state that dispersion binds, as it does a large adsorbed molecule, far too high. The methods' agreement is therefore also counted without it. A value “on a cluster” is a hybrid's on the slab, corrected to the named method on a cluster that is cut from it, and so isn't independent of that hybrid's."], "members": [{"member": "amorphous SiO₂ with 4.1 OH per nm²", "note": "Its own record lists a doubt. It lies at whichever site of one amorphous patch its own search chose, so a difference from another member can be that of their sites.", "r²SCAN+rVV10": -1.15, "CCSD(T) on a cluster": -1.18, "HSE06-D3(BJ)": -1.17, "rev-vdW-DF2": -1.14, "RPBE": 0.29, "ωB97M-V on a cluster": -1.18}, {"member": "α-cristobalite SiO₂(101) with 4.9 single silanols per nm²", "r²SCAN+rVV10": -0.87, "CCSD(T) on a cluster": -0.88, "HSE06-D3(BJ)": -0.87, "rev-vdW-DF2": -0.8, "RPBE": 0.24, "ωB97M-V on a cluster": -0.88}, {"member": "β-Si₃N₄(0001) with 6.0 NH₂ and 6.0 NH per nm²", "note": "Its own record lists a doubt.", "r²SCAN+rVV10": -0.56, "CCSD(T) on a cluster": -0.6, "HSE06-D3(BJ)": -0.61, "rev-vdW-DF2": -0.49, "RPBE": 0.38, "ωB97M-V on a cluster": -0.62}], "agreement": {"margin": 0.03, "all methods but CCSD(T) on a cluster and RPBE and ωB97M-V on a cluster": {"on_each_member's_sign": {"agree": 3, "disagree": 0}, "on_each_pair's_order": {"agree": 3, "disagree": 0}}, "all methods": {"on_each_member's_sign": {"agree": 0, "disagree": 3}, "on_each_pair's_order": {"agree": 2, "disagree": 1}}, "HSE06-D3(BJ) against r²SCAN+rVV10": {"on_each_member's_sign": {"agree": 3, "disagree": 0}, "on_each_pair's_order": {"agree": 3, "disagree": 0}, "mean_difference": -0.0233, "mean_absolute_difference_as_percent_of_the_mean_size": 2.7, "mean_absolute_difference_in_changes_between_members_as_percent_of_their_mean_size": 8.5}, "rev-vdW-DF2 against r²SCAN+rVV10": {"on_each_member's_sign": {"agree": 3, "disagree": 0}, "on_each_pair's_order": {"agree": 3, "disagree": 0}, "mean_difference": 0.05, "mean_absolute_difference_as_percent_of_the_mean_size": 5.8, "mean_absolute_difference_in_changes_between_members_as_percent_of_their_mean_size": 10.2}, "CCSD(T) on a cluster against r²SCAN+rVV10": {"on_each_member's_sign": {"agree": 3, "disagree": 0}, "on_each_pair's_order": {"agree": 3, "disagree": 0}, "mean_difference": -0.0267, "mean_absolute_difference_as_percent_of_the_mean_size": 3.1, "mean_absolute_difference_in_changes_between_members_as_percent_of_their_mean_size": 5.1}, "RPBE against r²SCAN+rVV10": {"on_each_member's_sign": {"agree": 0, "disagree": 3}, "on_each_pair's_order": {"agree": 2, "disagree": 1}, "mean_difference": 1.16, "mean_absolute_difference_as_percent_of_the_mean_size": 135.3, "mean_absolute_difference_in_changes_between_members_as_percent_of_their_mean_size": 84.7}, "ωB97M-V on a cluster against r²SCAN+rVV10": {"on_each_member's_sign": {"agree": 3, "disagree": 0}, "on_each_pair's_order": {"agree": 3, "disagree": 0}, "mean_difference": -0.0333, "mean_absolute_difference_as_percent_of_the_mean_size": 3.9, "mean_absolute_difference_in_changes_between_members_as_percent_of_their_mean_size": 8.5}}}, {"quantity": "the reaction energy, in eV", "methods_and_checks": ["Plane-wave PAW DFT on slabs in VASP 6.6.1, with no zero-point terms. A learned potential proposed the structures, r²SCAN+rVV10 converged them, and any other method is a single point on those. This sort of step missed our check against measurements. Against 4 measured apparent activation energies, of silanes with silica's OH and of water with Al–CH₃, with zero-point terms added, r²SCAN+rVV10 was off by 0.27 eV on average (31% of their mean size), and too low in 2. On the same structures the error was 0.26 eV (30%) in HSE06-D3(BJ), 0.28 eV (33%) in rev-vdW-DF2, 0.48 eV (56%) in RPBE. Of 5 differences over 0.3 eV between those cases, r²SCAN+rVV10 had the right sign in 3, and was off by 0.45 eV (55%) on average. One reference was measured in supercritical CO₂, and one is our slope through two measured rates. No barrier of a metal precursor, or on a nitride, was checked. As a rough test of energies, one molecule's ligand exchanges in r²SCAN+rVV10 released this share of a whole cycle's measured heat, which includes the film's condensation: 72% for Al₂O₃. These checks, and any counts of repeated searches, are from calculations in our DFT code, another code. On our DFT code's structures for 81 cases, VASP's barriers and energies differed from that code's by a mean 0.016 eV in r²SCAN+rVV10 (1.4% of their mean size), by 0.009 eV or less in HSE06-D3(BJ) and RPBE (under 1%), and by 0.031 eV in rev-vdW-DF2 (3%). In the 38 quickest of 64 cases that were repeated whole, r²SCAN+rVV10's values differed by a median 0.013 eV (1%). But three of those searches ended with another path or site, and had values up to fourfold, or 1.5 eV, apart. RPBE has no dispersion term, so can put a state that dispersion binds, as it does a large adsorbed molecule, far too high. The methods' agreement is therefore also counted without it. A value “on a cluster” is a hybrid's on the slab, corrected to the named method on a cluster that is cut from it, and so isn't independent of that hybrid's."], "members": [{"member": "amorphous SiO₂ with 4.1 OH per nm²", "note": "Its own record lists a doubt. In RPBE another of its products lies lower. It lies at whichever site of one amorphous patch its own search chose, so a difference from another member can be that of their sites.", "r²SCAN+rVV10": -1.76, "HSE06-D3(BJ)": -1.75, "rev-vdW-DF2": -1.73, "RPBE": -0.47}, {"member": "α-cristobalite SiO₂(101) with 4.9 single silanols per nm²", "r²SCAN+rVV10": -1.62, "HSE06-D3(BJ)": -1.6, "rev-vdW-DF2": -1.52, "RPBE": -0.62}, {"member": "β-Si₃N₄(0001) with 6.0 NH₂ and 6.0 NH per nm²", "note": "Its own record lists a doubt. In RPBE another of its products lies lower.", "r²SCAN+rVV10": -1.02, "HSE06-D3(BJ)": -1.05, "rev-vdW-DF2": -0.94, "RPBE": 0.11}], "agreement": {"margin": 0.03, "all methods but RPBE": {"on_each_member's_sign": {"agree": 3, "disagree": 0}, "on_each_pair's_order": {"agree": 3, "disagree": 0}}, "all methods": {"on_each_member's_sign": {"agree": 2, "disagree": 1}, "on_each_pair's_order": {"agree": 2, "disagree": 1}}, "HSE06-D3(BJ) against r²SCAN+rVV10": {"on_each_member's_sign": {"agree": 3, "disagree": 0}, "on_each_pair's_order": {"agree": 3, "disagree": 0}, "mean_difference": 0.0, "mean_absolute_difference_as_percent_of_the_mean_size": 1.4, "mean_absolute_difference_in_changes_between_members_as_percent_of_their_mean_size": 6.8}, "rev-vdW-DF2 against r²SCAN+rVV10": {"on_each_member's_sign": {"agree": 3, "disagree": 0}, "on_each_pair's_order": {"agree": 3, "disagree": 0}, "mean_difference": 0.07, "mean_absolute_difference_as_percent_of_the_mean_size": 4.8, "mean_absolute_difference_in_changes_between_members_as_percent_of_their_mean_size": 9.5}, "RPBE against r²SCAN+rVV10": {"on_each_member's_sign": {"agree": 2, "disagree": 1}, "on_each_pair's_order": {"agree": 2, "disagree": 1}, "mean_difference": 1.14, "mean_absolute_difference_as_percent_of_the_mean_size": 77.7, "mean_absolute_difference_in_changes_between_members_as_percent_of_their_mean_size": 39.2}}}]}